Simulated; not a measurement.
{"formula": "AgCu3Ta4O12", "space_group": "Im-3", "property": "band gap", "method": {"name": "HSE06, without phonons or spin–orbit coupling, but for the values that name the coupling", "program": "dft", "known_error": "In our tests on nine compounds of Cu with an early transition metal, HSE06 was usually too wide, by 0.3 eV on average, and in two such oxides of Ag it was within 0.25."}, "notes": ["The change that spin–orbit coupling makes to the gap is from HSE06 made self-consistent with it.", "The remaining notes are on the crystal's structure and ground state.", "r²SCAN binds monovalent Cu in oxides too weakly against divalent Cu and the metal, by about 0.1 eV for each Cu atom in our test against measurement. So it makes Cu₂O unstable against CuO and Cu, though the real one is stable.", "The ground state's two gaps alone don't show whether spin–orbit coupling has inverted the bands."], "structure": {"cell": {"a": 7.625}, "sites": [["Ag", "2a", 0, 0, 0], ["Cu", "6b", 0, 0.5, 0.5], ["Ta", "8c", 0.25, 0.25, 0.25], ["O", "24g", 0, 0.1898, 0.3001]], "relaxed_in": "r²SCAN", "starting_structure": "a calculated one from the Open Quantum Materials Database"}, "values": {"band_gap_eV": 1.24, "gap_type": "direct", "valence_top_at": "H", "conduction_bottom_at": "H", "least_direct_gap_eV": 1.24, "band_gap_with_spin_orbit_eV": 1.22, "least_direct_gap_with_spin_orbit_eV": 1.22}, "ground_state": {"method": "r²SCAN", "program": "dft", "energy_above_hull_meV_per_atom": 93, "band_gap_eV": 0.17, "band_gap_with_spin_orbit_eV": 0.15, "magnetic_order": "none"}, "run_times": {"this_property": ["HSE06 single point (20 atoms, 4×4×4 k-mesh): 19 s on 16 vCPUs (AMD EPYC).", "HSE06+SOC single point (20 atoms, 4×4×4 k-mesh): 2.5 min on 16 vCPUs (AMD EPYC).", "Together these used 45 vCPU-minutes."]}}